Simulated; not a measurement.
{"formula": "Y2AgBi4", "space_group": "P-4m2", "property": "Bader charges", "method": {"name": "r²SCAN+rVV10, with Bader's analysis of the density", "program": "our DFT code", "known_error": "In our tests on over 100 crystals, our DFT code's and VASP's mean charges of an element differed by 0.01 e in the median, and by about 0.3 e at most, in perchlorates, where our DFT code's match a calculation with all the electrons."}, "notes": ["Sites are numbered by element in the order of the structure's list, and are given only where an element's atoms differ by 0.05 e or more.", "A Bader charge is not an oxidation state: in a salt it's usually smaller, and in an alloy it also counts how the atoms share the space.", "Our own script averages the atoms' charges, and gives any maximum of the density on a bond between two like atoms of a non-metal or metalloid to those atoms.", "Electrons between the atoms, as in an electride, count as an atom's unless the density has a maximum there.", "The values leave out spin–orbit coupling."], "values": {"mean_charges_e": {"Y": 1.65, "Ag": -0.58, "Bi": -0.68}, "charges_of_unlike_sites_e": {"Bi1": -0.54, "Bi2": -0.56, "Bi3": -0.81}, "mean_basin_volumes_Å3": {"Y": 17.7, "Ag": 23.4, "Bi": 35.0}}, "structure": {"cell": {"a": 4.522, "c": 9.725}, "sites": [["Y", "2g", 0, 0.5, 0.2377], ["Ag", "1a", 0, 0, 0], ["Bi", "1c", 0.5, 0.5, 0.5], ["Bi", "1d", 0, 0, 0.5], ["Bi", "2g", 0, 0.5, 0.833]], "relaxed_in": "r²SCAN+rVV10", "starting_structure": "a calculated one from the Alexandria database"}, "ground_state": {"method": "r²SCAN+rVV10", "program": "our DFT code", "energy_above_hull_meV_per_atom": 95, "magnetic_order": "none"}, "run_times": {"this_property": ["Our DFT code, r²SCAN+rVV10 single point with Bader charges (7 atoms, 432 k-points): 21 s on 4 vCPUs (AMD EPYC)."]}}